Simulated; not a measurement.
{"compound": "Hf(C5H15N2Si)3Cl", "formula": "C15H45ClHfN6Si3", "g_per_mol": 607.8, "ligands_with_charges_guessed_from_their_bond_lengths": {"C5H15N2Si": "CN(C)[N-][Si](C)(C)C, bound by 2 N in the start", "Cl": "[Cl-], bound by 1 Cl in the start"}, "crystal": "This packing is hypothetical. The start is the measured structure of Zr(C5H15N2Si)3Cl (at 100 K, Baunemann et al., 2006, doi:10.1039/b512074h; COD 7006580), with its Zr replaced by Hf. A real crystal of the compound, if there is one, may pack or join in another way, which would probably make it less volatile. As it's used here, it's in P2_1/c and is made of molecules, with 4 C15H45ClHfN6Si3 in a primitive cell.", "method": "Plane-wave PAW DFT in VASP 6.6.1, at 520 eV, without spin–orbit coupling. rev-vdW-DF2 relaxed the crystal, with its cell and in its starting symmetry unless a mode at Γ proved clearly unstable, and the free molecule. r²SCAN-D4, r²SCAN+rVV10 and, in all but the dearest crystals, PBE0-D4 are single points on those structures. The compound is taken to stay this crystal and to evaporate whole: melting, other crystal forms, the loss of a ligand and decomposition weren't calculated, so a value doesn't show that it can be sublimed. Each molecule is in a cube that keeps it over 9 Å from its images, with a dipole correction. The crystal's k-mesh is 2×1×1 for its energies, in a primitive cell of 10.1×15.6×18.0 Å, and repeats over at least 10.5 Å for its relaxation. PBE0's exact exchange is cut off at 7 Å in both phases. No larger or smaller molecule was tried in the vapour. Its vibrations weren't calculated, so it has no vapour pressure, and the crystal's stability is untested.", "known_errors": ["In a check against measurements, rev-vdW-DF2 met our marks for enthalpies and temperatures, but missed our mark for changes between like compounds. They're mostly halides, carbonyls, cyclopentadienyls and β-diketonates, with no amide or alkoxide. Some vibrations, single points and gases' shapes were redone after its first scores.", "On 69 measured crystals the enthalpy's mean error was 13% in rev-vdW-DF2, 13% in r²SCAN-D4, 19% in r²SCAN+rVV10 and 11% in PBE0-D4, with biases of +8%, +3%, +17% and +3%. Part of that is the measurements', as two of one compound differ by 13% on average, in the 39 that have several. In rev-vdW-DF2 the change between 92 like pairs was off by 14 kJ/mol (81% of its mean size), with the right sign in 40 of the 53 changes of 10 kJ/mol or more.", "On 29, the kelvins at which a measured pressure is reached were off by 8%, 12%, 8% and 12%, in that order of methods, and the pressures by a mean 1.0, 1.6, 1.0 and 1.7 powers of ten. For the 16 metal-organics, hypothetical packings included, log10 of the calculated pressure over the measured one averaged +1.2, +1.9, +0.1 and +2.4, and 9 M(acac)3's entropies of sublimation were 12 to 20% too high, which r²SCAN+rVV10's high enthalpies offset.", "Hypothetical packings were off by 24% in 25 enthalpies and 15% in 6 temperatures, in rev-vdW-DF2. The worst temperature, ZrBr4's, was off by -44%.", "A second DFT program, our DFT code, repeated 44 early crystals' static energies on the same structures. It differed by a mean 1.5% in r²SCAN+rVV10, but was always lower in rev-vdW-DF2: by 4 to 7% for compounds with carbon, and by up to 18% for halides.", "In small crystals, 680 eV (six tested) or finer grids (five) moved the static energies by 0.6% at most. Another 3 Å on the least vacuum and the mesh's least repeat (eleven) moved them by up to 0.3%, or 2% in SbI3. A larger cell for the vibrations moved six crystals' entropies by up to 1.6%, and their lowest optical modes by up to 7%, but in 39 whose first cell had forces of over 0.04 eV/Å it moved the entropy by up to 6%, and in 17 of those a low mode by 10 to 58%. ", "For a random 30 early molecules of over 35 atoms, a longer search of the gas's shapes, from another seed, gained at most 0.6 kJ/mol (0.3% of the static energy). "], "spin": {"net_unpaired_electrons": "0", "about": "No other spin of the crystal's own molecule was calculated."}, "sublimation": [{"change": "Hf(C5H15N2Si)3Cl, crystal → Hf(C5H15N2Si)3Cl, gas", "static_energy_kJ_per_mol": {"rev-vdW-DF2": 139.5, "r²SCAN-D4": 120.8, "r²SCAN+rVV10": 138.6, "PBE0-D4": 120.6, "range": "18.9 kJ/mol, 15% of their mean size"}, "enthalpy_at_298_K_kJ_per_mol_guessed_as_2RT_less": {"rev-vdW-DF2": 134.5, "r²SCAN-D4": 115.8, "r²SCAN+rVV10": 133.6, "PBE0-D4": 115.7, "range": "18.8 kJ/mol, 15% of their mean size"}}], "parts_of_the_first_static_energy_kJ_per_mol": {"parting_the_rigid_molecules_in_rev-vdW-DF2": 147.8, "their_relaxing_in_the_gas_in_rev-vdW-DF2": -8.3, "the_D4_term_of_r²SCAN-D4": 80.3, "the_D4_term_of_PBE0-D4": 123.0}, "in_rev-vdW-DF2": {"mean_bonds_Å": {"relaxed_crystal": {"Hf–Cl": 2.474, "Hf–N": 2.186}, "gas": {"Hf–Cl": 2.439, "Hf–N": 2.194}}, "crystal": {"density_g_per_cm3": 1.434, "short_contacts_between_molecules_Å": {"Cl···H": 2.54, "H···H": 2.15, "C···H": 2.82}, "space_group": "P2_1/c", "hall_symbol": "-P 2ybc", "cell_Å_and_degrees": [17.955, 10.127, 15.555, 90.0, 95.602, 90.0], "fractional_sites": "Hf 0.2523 0.3857 0.4071; Cl 0.2540 0.2503 0.5397; Si 0.2596 0.6329 0.5773; Si 0.0713 0.2171 0.3907; Si 0.4153 0.1723 0.4062; N 0.2615 0.5630 0.4751; N 0.1452 0.3174 0.3667; N 0.3484 0.2918 0.3754; N 0.2186 0.6038 0.3956; N 0.1793 0.3228 0.2860; N 0.3569 0.4175 0.3340; C 0.1410 0.6429 0.4066; C 0.2557 0.7072 0.3487; C 0.1410 0.4113 0.2208; C 0.1912 0.1913 0.2493; C 0.3597 0.4071 0.2399; C 0.4204 0.4956 0.3740; C 0.1694 0.5961 0.6256; C 0.3409 0.5546 0.6439; C 0.2724 0.8177 0.5790; C 0.0401 0.2894 0.4926; C 0.0976 0.0387 0.4129; C 0.9921 0.2186 0.3013; C 0.3582 0.0173 0.4094; C 0.4875 0.1504 0.3268; C 0.4646 0.2083 0.5165; H 0.1402 0.7337 0.4460; H 0.1127 0.5622 0.4374; H 0.1109 0.6635 0.3429; H 0.2532 0.8036 0.3816; H 0.2273 0.7156 0.2828; H 0.3144 0.6804 0.3453; H 0.0865 0.3698 0.1945; H 0.1764 0.4241 0.1673; H 0.1317 0.5069 0.2509; H 0.1368 0.1436 0.2296; H 0.2233 0.1300 0.2981; H 0.2220 0.2005 0.1919; H 0.4133 0.3630 0.2246; H 0.3544 0.5061 0.2108; H 0.3136 0.3448 0.2121; H 0.4740 0.4452 0.3662; H 0.4140 0.5091 0.4430; H 0.4218 0.5929 0.3425; H 0.1238 0.6617 0.5992; H 0.1754 0.6085 0.6965; H 0.1518 0.4936 0.6112; H 0.3929 0.5711 0.6131; H 0.3331 0.4473 0.6501; H 0.3484 0.5982 0.7092; H 0.2296 0.8699 0.5359; H 0.3277 0.8471 0.5604; H 0.2676 0.8549 0.6449; H 0.0880 0.2945 0.5426; H 0.9963 0.2278 0.5177; H 0.0174 0.3898 0.4818; H 0.1455 0.0334 0.4630; H 0.1132 0.9870 0.3548; H 0.0502 0.9846 0.4364; H 0.9746 0.3199 0.2829; H 0.9431 0.1668 0.3228; H 0.0077 0.1674 0.2431; H 0.3121 0.0331 0.4501; H 0.3339 0.9926 0.3435; H 0.3913 0.9320 0.4351; H 0.5221 0.2392 0.3202; H 0.4609 0.1236 0.2622; H 0.5258 0.0694 0.3490; H 0.5077 0.2856 0.5138; H 0.4924 0.1196 0.5455; H 0.4234 0.2424 0.5597"}, "gas": {"Hf(C5H15N2Si)3Cl": {"search": "The learned potential OrbMol-v2 relaxed 40 shaken starts, with any groups turned, and no other isomer tried. DFT relaxed the shape that it has in the crystal's start, and the potential's lowest. They ended within 0.3 kJ/mol.", "ligand_atoms_at_bonding_distance": "Hf has 1 Cl and 6 N", "dipole_D": 6.93, "structure_Å": "Hf -0.082 -0.075 0.083; Cl 1.360 1.250 -1.372; Si 3.227 -1.508 0.711; Si -1.470 -0.736 -3.239; Si -0.580 3.326 1.341; N 1.507 -1.227 0.775; N -1.234 -0.755 -1.511; N -0.695 1.594 1.162; N 0.441 -2.205 0.802; N -2.237 -0.688 -0.471; N -0.713 0.588 2.201; C 0.604 -3.287 -0.185; C 0.172 -2.756 2.140; C -2.871 -1.982 -0.171; C -3.256 0.352 -0.694; C -2.037 0.386 2.811; C 0.315 0.787 3.238; C 3.827 -1.996 -1.008; C 3.987 0.141 1.182; C 3.776 -2.837 1.938; C -1.842 0.986 -3.909; C -2.855 -1.903 -3.780; C 0.166 -1.327 -3.940; C -1.746 3.981 2.675; C 1.168 3.909 1.734; C -1.091 4.002 -0.333; H 1.476 -3.918 0.068; H 0.738 -2.849 -1.182; H -0.295 -3.924 -0.191; H 0.969 -3.455 2.452; H -0.790 -3.293 2.127; H 0.119 -1.931 2.858; H -3.568 -2.282 -0.975; H -3.430 -1.905 0.776; H -2.092 -2.744 -0.072; H -3.912 0.427 0.187; H -3.879 0.106 -1.574; H -2.757 1.317 -0.851; H -2.305 1.229 3.473; H -2.028 -0.544 3.404; H -2.784 0.303 2.016; H 0.105 1.700 3.826; H 1.298 0.870 2.760; H 0.322 -0.074 3.925; H 3.461 -2.987 -1.317; H 4.929 -2.022 -1.046; H 3.479 -1.257 -1.748; H 3.763 0.403 2.228; H 3.597 0.940 0.533; H 5.084 0.113 1.069; H 3.382 -3.836 1.688; H 3.459 -2.593 2.965; H 4.876 -2.915 1.938; H -2.822 1.365 -3.579; H -1.840 0.987 -5.012; H -1.070 1.694 -3.568; H -2.906 -1.937 -4.882; H -3.846 -1.583 -3.421; H -2.679 -2.930 -3.423; H 0.993 -0.712 -3.552; H 0.172 -1.252 -5.040; H 0.362 -2.379 -3.674; H -1.717 5.084 2.689; H -2.788 3.678 2.485; H -1.471 3.639 3.686; H 1.874 3.500 0.992; H 1.504 3.592 2.734; H 1.234 5.009 1.695; H -0.480 3.550 -1.130; H -0.951 5.095 -0.374; H -2.151 3.789 -0.547"}}}, "run_times": ["r²SCAN single point on a molecule, to choose its spin, in VASP (71 atoms): 59 s on 32 vCPUs (Intel Xeon).", "rev-vdW-DF2 relaxation of a crystal and its cell in VASP (284 atoms): 2,700 s on 32 vCPUs (AMD EPYC).", "single points on a crystal, up to r²SCAN+rVV10, in VASP (284 atoms): 1,148 s on 32 vCPUs (Intel Xeon).", "single points on a crystal, up to PBE0, in VASP (284 atoms): 3,522 s on 32 vCPUs (AMD EPYC).", "rev-vdW-DF2 single point on a molecule in its crystal's shape, in VASP (71 atoms): 129 s on 32 vCPUs (AMD EPYC).", "a search of a molecule's shapes, with the learned potential OrbMol-v2 (71 atoms): 239 s on 8 vCPUs (AMD EPYC).", "rev-vdW-DF2 relaxation of a molecule in VASP, 2 runs (71 atoms): 512 to 943 s each on 32 vCPUs (AMD EPYC).", "single points on a molecule, up to r²SCAN+rVV10, in VASP (71 atoms): 646 s on 32 vCPUs (Intel Xeon).", "single points on a molecule, up to PBE0, in VASP (71 atoms): 365 s on 32 vCPUs (AMD EPYC)."]}